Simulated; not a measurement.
{"material": "amorphous SiO₂/largely crystalline HfO₂ with an oxide layer of 75% Sr and 25% Eu", "family": "dipole layers between amorphous silica and largely crystalline hafnia", "design": {"dopant": "Eu", "codopant": "Sr", "share": 75}, "added_cations_1e14_per_cm2": {"Eu": 1.81, "Sr": 5.44}, "method": "Learned potentials made this structure. NEP89 quenched the two films, and PET-MAD relaxed them, and then, with every mass set to 25 u, melted the middle of the stack at 5000 K, held it at 3200 K for 4.5 ps, cooled it to 1400 K in 9 ps and then to 100 K, and relaxed it. r²SCAN in VASP at 420 eV (PAW, Γ point, dipole correction) then relaxed it for up to 12 steps, towards 0.12 eV/Å. Atoms tagged 0 stayed where the potentials put them, and those tagged 2 moved as one body. A threshold shift is the vacuum step of a blank, which is the same stack with a layer of HfO₂, less this stack's. The learned potential is poor for open 4f shells, so it melted Y in place of Eu, and only the DFT relaxation tells the two apart. There Eu is trivalent, with its 4f electrons held in the core, so their levels are left out of the gap. Our DFT code has no PAW file of Eu, Gd or Yb with 4f in the core, so VASP calculated these cells. The undoped ones are our DFT code's.", "check_against_measurements": "This method missed its check: for six elements, differences between mean shifts were 0.32 V off, where 0.25 was allowed and predicting no change gives 0.44. That supports a large change's direction, and not its size. The other quantities are unchecked. No measured shift was compared for Eu. Measured with Sr alone, in other stacks: the most negative of five caps of unknown dose (Kirsch et al., Applied Physics Letters, 2008), whose shifts were 0.25 to 0.6 V in size (Sivasubramani et al., VLSI Symposium 2007).", "limits": "There is no silicon channel, gate metal or fixed charge, and the layer was put at the interface by hand. The potentials have no explicit long-range electrostatics. PET-MAD's energies favour large dipoles more than r²SCAN's do, so it probably exaggerates differences between layers. The slab's free faces can set its gap. The melt's height is fixed by an assumed volume for each oxide, which the added thickness mostly repeats.", "note": "This is one small glass. Its step scatters from glass to glass by 0.6 to 1.2 V, depending on the layer, so only the mean of many is a prediction. A state's shares are of its weight inside VASP's PAW spheres, and another division would give other shares.", "zero_of_the_shifts": "The blank only adds HfO₂ to HfO₂, which should shift nothing, yet its vacuum step lies 0.26 ± 0.05 V from that of the stack with no layer, for an unknown cause. So the zero of these shifts is unsure by about that much, and those from the blank were mostly more negative than the measured ones.", "threshold_shift_of_all_cells_V": {"mean": -1.008, "standard_error": 0.083, "cells": 128, "mean_from_the_stack_with_no_layer": -0.743}, "r2SCAN": {"vacuum_step_hafnia_less_silica_eV": 2.943, "slab_gap_eV": 1.263, "highest_filled_state_shares": {"O": 0.94, "Si": 0.0, "Hf": 0.06, "Eu": 0.0, "Sr": 0.0}, "lowest_empty_state_shares": {"O": 0.55, "Si": 0.33, "Hf": 0.0, "Eu": 0.02, "Sr": 0.11}, "threshold_shift_V": -4.371, "largest_force_left_eV_per_angstrom": 0.062, "dopants": {"Eu": {"effective_coordination_number": 5.09, "oxygen_bond_angstrom": 2.241, "share_of_its_oxygens_on_Si": 0.45, "share_of_its_oxygens_on_Hf": 0.64}, "Sr": {"effective_coordination_number": 5.03, "oxygen_bond_angstrom": 2.544, "share_of_its_oxygens_on_Si": 0.55, "share_of_its_oxygens_on_Hf": 0.61}}, "Si_O_Si_bridges": 40, "oxygens_on_one_Si": 16, "O_O_bonds": 0}, "structure_from_the_learned_potentials": {"cell_angstrom": [10.5, 10.5, 29.0], "elements": "O Si Si Si O O O Si O O O Si Si O Si O Si Si Si O Si O O Si O O O Si Si O O O O O Si O O Si O O Si O O O O Si O O Si O O O O Si O Si O O O Si Si O O Si O O O O O O O O O O O O O O O Hf O O O Hf O O O Hf O O Hf O Hf O O O O Hf O O O Hf O O Hf O O Hf Hf Hf O O O Hf O Hf O O O O O Hf Hf Hf Hf O O O Hf Hf O O Hf O O O Hf Hf Hf O Hf O O O Eu O Sr Sr Eu O Sr Sr O Sr O O Sr O O O O", "tags": "00111100000110111001000110100110001110100111110011010100111110001101111012212111111212121221211121122221122121122121221212122111122212221121222111111111111111111", "positions_angstrom": [[3.377, 3.662, 5.794], [4.443, 4.417, 6.778], [7.295, 6.808, 8.864], [7.409, 10.414, 15.03], [7.749, 4.534, 15.856], [4.828, 0.514, 16.578], [4.053, 10.207, 8.243], [3.452, 9.07, 7.24], [10.32, 10.194, 5.608], [0.429, 7.787, 6.891], [9.6, 4.135, 7.106], [5.412, 7.996, 15.201], [4.783, 0.077, 9.627], [0.727, 4.237, 5.15], [2.25, 1.222, 13.991], [4.043, 9.815, 10.817], [1.461, 6.577, 11.075], [1.226, 7.245, 8.24], [0.24, 4.218, 8.224], [10.075, 9.342, 11.999], [5.361, 7.169, 6.723], [0.87, 9.965, 8.063], [9.397, 2.346, 5.117], [7.783, 9.574, 9.794], [0.826, 1.14, 10.013], [4.699, 8.564, 6.336], [2.077, 10.097, 13.924], [9.644, 3.925, 5.519], [10.428, 0.563, 8.738], [8.382, 10.18, 13.74], [7.563, 9.384, 11.358], [4.219, 6.012, 6.655], [7.773, 5.666, 7.75], [6.551, 6.678, 5.73], [1.378, 2.346, 11.073], [4.789, 1.722, 9.636], [10.1, 3.556, 9.489], [0.819, 9.331, 6.563], [7.146, 6.774, 17.935], [2.749, 7.837, 8.078], [1.814, 3.294, 5.997], [8.962, 0.168, 9.357], [2.006, 1.453, 12.312], [5.124, 3.209, 15.856], [6.45, 1.192, 14.691], [5.047, 1.672, 15.478], [6.019, 4.172, 6.386], [0.948, 5.666, 8.336], [8.627, 9.026, 12.591], [6.402, 10.279, 9.306], [9.992, 1.498, 7.484], [1.912, 7.632, 12.241], [1.41, 1.772, 5.587], [4.183, 3.232, 9.75], [2.364, 9.515, 6.112], [7.235, 5.285, 6.24], [0.064, 5.706, 11.379], [2.688, 3.081, 10.412], [0.945, 7.657, 9.82], [9.691, 4.436, 11.886], [6.67, 4.846, 11.25], [4.112, 3.984, 8.303], [5.928, 7.349, 8.25], [10.37, 1.303, 5.903], [6.895, 6.162, 10.283], [0.196, 3.124, 11.869], [1.483, 3.366, 7.595], [8.231, 7.563, 13.106], [8.192, 8.15, 9.07], [8.151, 4.092, 11.108], [5.508, 3.927, 10.504], [8.346, 4.826, 5.124], [1.229, 2.036, 14.923], [3.393, 5.357, 22.065], [10.392, 0.106, 22.062], [7.294, 9.671, 18.761], [6.892, 7.885, 21.875], [4.98, 3.724, 19.389], [9.13, 4.599, 13.387], [3.419, 7.569, 19.733], [10.4, 6.68, 17.892], [1.806, 1.332, 20.225], [4.92, 8.947, 19.301], [10.393, 3.883, 23.451], [10.437, 4.265, 16.793], [8.641, 2.59, 23.822], [8.46, 1.506, 20.162], [1.642, 1.22, 22.345], [6.68, 9.004, 15.286], [5.142, 7.842, 23.831], [3.393, 3.882, 23.448], [6.197, 5.265, 12.696], [5.144, 1.219, 22.345], [3.276, 6.483, 18.055], [8.867, 6.805, 15.713], [7.834, 4.25, 18.759], [3.391, 2.631, 21.862], [5.491, 0.152, 18.474], [5.048, 1.289, 20.079], [1.646, 5.03, 23.882], [3.392, 0.104, 22.059], [8.643, 6.475, 22.362], [1.642, 2.589, 23.816], [2.493, 4.462, 15.97], [1.64, 5.82, 17.215], [8.643, 10.286, 23.879], [10.393, 5.359, 22.07], [6.811, 7.759, 19.615], [10.392, 9.139, 23.458], [1.432, 0.211, 18.558], [2.845, 1.682, 17.938], [5.143, 2.588, 23.817], [10.385, 2.635, 21.864], [7.818, 5.948, 14.363], [5.143, 5.029, 23.881], [8.713, 5.499, 17.397], [10.384, 7.886, 21.876], [8.64, 7.843, 23.837], [2.055, 9.028, 19.368], [6.891, 2.633, 21.863], [1.769, 9.935, 16.684], [8.642, 1.223, 22.348], [6.823, 2.907, 19.735], [5.145, 6.471, 22.359], [6.894, 3.882, 23.45], [6.881, 1.689, 18.096], [5.222, 6.587, 20.218], [2.023, 4.032, 18.587], [2.798, 8.805, 15.48], [3.393, 9.138, 23.454], [6.895, 5.358, 22.067], [1.644, 10.285, 23.876], [8.701, 0.702, 18.386], [5.142, 10.285, 23.877], [1.64, 7.843, 23.829], [8.644, 5.031, 23.883], [1.48, 2.906, 16.914], [3.208, 2.79, 19.675], [6.893, 9.137, 23.457], [1.656, 7.268, 15.72], [1.643, 6.472, 22.359], [6.894, 0.105, 22.062], [3.39, 7.883, 21.874], [8.441, 0.304, 16.216], [0.035, 7.843, 19.745], [8.566, 6.963, 20.234], [5.348, 5.164, 17.51], [10.044, 8.715, 16.246], [1.616, 9.639, 11.722], [5.875, 6.446, 15.066], [4.467, 7.497, 11.682], [9.123, 2.711, 15.21], [2.825, 5.812, 10.779], [4.136, 4.591, 14.262], [4.453, 8.262, 16.465], [3.796, 1.636, 14.32], [7.942, 2.749, 9.022], [4.37, 8.314, 13.973], [0.007, 1.621, 17.687], [1.715, 6.577, 20.297], [10.072, 9.711, 18.607]]}, "structure_after_r2SCAN": {"cell_angstrom": [10.5, 10.5, 29.0], "elements": "O Si Si Si O O O Si O O O Si Si O Si O Si Si Si O Si O O Si O O O Si Si O O O O O Si O O Si O O Si O O O O Si O O Si O O O O Si O Si O O O Si Si O O Si O O O O O O O O O O O O O O O Hf O O O Hf O O O Hf O O Hf O Hf O O O O Hf O O O Hf O O Hf O O Hf Hf Hf O O O Hf O Hf O O O O O Hf Hf Hf Hf O O O Hf Hf O O Hf O O O Hf Hf Hf O Hf O O O Eu O Sr Sr Eu O Sr Sr O Sr O O Sr O O O O", "tags": "00111100000110111001000110100110001110100111110011010100111110001101111012212111111212121221211121122221122121122121221212122111122212221121222111111111111111111", "positions_angstrom": [[3.377, 3.662, 5.794], [4.443, 4.417, 6.778], [7.313, 6.816, 8.848], [7.576, 10.48, 14.897], [7.884, 4.676, 15.872], [5.008, 0.589, 16.437], [4.053, 10.207, 8.243], [3.452, 9.07, 7.24], [10.32, 10.194, 5.608], [0.429, 7.787, 6.891], [9.6, 4.135, 7.106], [5.565, 8.094, 15.135], [4.822, 0.086, 9.61], [0.727, 4.237, 5.15], [2.381, 1.268, 13.951], [4.117, 9.798, 10.795], [1.552, 6.56, 11.047], [1.226, 7.245, 8.24], [0.24, 4.218, 8.224], [10.114, 9.306, 11.767], [5.361, 7.169, 6.723], [0.87, 9.965, 8.063], [9.397, 2.346, 5.117], [7.801, 9.567, 9.768], [0.843, 1.171, 9.978], [4.699, 8.564, 6.336], [2.167, 10.141, 13.89], [9.644, 3.925, 5.519], [10.428, 0.563, 8.738], [8.576, 10.149, 13.635], [7.566, 9.365, 11.321], [4.219, 6.012, 6.655], [7.773, 5.666, 7.75], [6.551, 6.678, 5.73], [1.42, 2.351, 11.059], [4.828, 1.729, 9.611], [10.074, 3.549, 9.468], [0.819, 9.331, 6.563], [7.264, 6.934, 17.837], [2.749, 7.837, 8.078], [1.814, 3.294, 5.997], [8.96, 0.17, 9.328], [2.07, 1.472, 12.272], [5.31, 3.263, 15.656], [6.59, 1.213, 14.474], [5.22, 1.718, 15.308], [6.019, 4.172, 6.386], [0.948, 5.666, 8.336], [8.72, 8.986, 12.489], [6.43, 10.29, 9.261], [9.992, 1.498, 7.484], [2.019, 7.58, 12.229], [1.41, 1.772, 5.587], [4.228, 3.246, 9.753], [2.364, 9.515, 6.112], [7.235, 5.285, 6.24], [0.168, 5.687, 11.34], [2.733, 3.087, 10.395], [0.987, 7.651, 9.814], [9.76, 4.462, 11.896], [6.722, 4.871, 11.24], [4.112, 3.984, 8.303], [5.928, 7.349, 8.25], [10.37, 1.303, 5.903], [6.941, 6.183, 10.265], [0.24, 3.136, 11.834], [1.483, 3.366, 7.595], [8.339, 7.508, 12.946], [8.207, 8.164, 9.001], [8.205, 4.134, 11.131], [5.609, 3.912, 10.439], [8.346, 4.826, 5.124], [1.426, 2.169, 14.857], [3.504, 5.537, 21.954], [10.503, 0.286, 21.951], [7.442, 9.836, 18.658], [7.003, 8.065, 21.764], [5.141, 3.878, 19.29], [9.226, 4.643, 13.391], [3.546, 7.762, 19.65], [10.523, 6.875, 17.766], [1.929, 1.52, 20.108], [5.064, 9.123, 19.181], [10.504, 4.063, 23.34], [10.608, 4.462, 16.753], [8.752, 2.77, 23.711], [8.584, 1.658, 20.051], [1.754, 1.4, 22.234], [6.851, 9.069, 15.153], [5.253, 8.022, 23.719], [3.504, 4.062, 23.336], [6.174, 5.324, 12.635], [5.256, 1.399, 22.234], [3.405, 6.673, 17.969], [8.996, 6.948, 15.62], [8.011, 4.397, 18.707], [3.502, 2.811, 21.75], [5.645, 0.31, 18.374], [5.176, 1.454, 19.956], [1.758, 5.21, 23.77], [3.504, 0.284, 21.948], [8.754, 6.655, 22.251], [1.753, 2.769, 23.704], [2.638, 4.629, 15.921], [1.767, 5.968, 17.195], [8.754, 10.466, 23.768], [10.505, 5.539, 21.958], [6.921, 7.93, 19.531], [10.503, 9.319, 23.346], [1.58, 0.404, 18.466], [3.009, 1.844, 17.838], [5.254, 2.768, 23.706], [10.496, 2.815, 21.752], [7.935, 6.018, 14.383], [5.254, 5.208, 23.769], [8.847, 5.693, 17.401], [10.495, 8.066, 21.765], [8.751, 8.023, 23.726], [2.232, 9.244, 19.242], [7.002, 2.812, 21.751], [1.944, 10.109, 16.592], [8.753, 1.402, 22.236], [6.968, 3.062, 19.649], [5.256, 6.651, 22.247], [7.005, 4.061, 23.339], [7.025, 1.857, 17.981], [5.34, 6.777, 20.106], [2.213, 4.188, 18.508], [2.978, 8.922, 15.489], [3.504, 9.318, 23.343], [7.006, 5.538, 21.956], [1.755, 10.465, 23.764], [8.822, 0.87, 18.292], [5.253, 10.464, 23.765], [1.751, 8.023, 23.718], [8.756, 5.21, 23.772], [1.648, 3.083, 16.879], [3.391, 2.929, 19.605], [7.004, 9.317, 23.345], [1.818, 7.412, 15.671], [1.754, 6.652, 22.248], [7.005, 0.284, 21.951], [3.502, 8.062, 21.762], [8.571, 0.424, 16.086], [0.138, 8.07, 19.64], [8.66, 7.1, 20.11], [5.448, 5.332, 17.439], [10.219, 8.868, 16.137], [1.719, 9.633, 11.695], [6.003, 6.54, 14.971], [4.612, 7.491, 11.74], [9.287, 2.838, 15.336], [2.918, 5.819, 10.68], [4.185, 4.643, 14.201], [4.642, 8.352, 16.419], [3.955, 1.642, 14.163], [7.893, 2.653, 9.18], [4.504, 8.443, 13.924], [0.118, 1.823, 17.527], [1.846, 6.769, 20.17], [10.235, 9.941, 18.452]]}, "run_times": ["melt and quench of 2 cells with the learned potential PET-MAD, 64 runs (161 atoms): 1,931 to 5,747 s each on 4 vCPUs (AMD EPYC, Intel Xeon).", "r²SCAN relaxation in VASP, 128 runs (161 atoms): 1,063 to 5,224 s each on 16 vCPUs (AMD EPYC, Intel Xeon).", "HSE06 single point in VASP, 4 runs (161 atoms): 1,303 to 2,457 s each on 16 vCPUs (AMD EPYC, Intel Xeon)."]}